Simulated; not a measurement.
{"formula": "Cs2Np2SnSe6", "space_group": "C2/m", "property": "effective masses", "method": {"name": "r²SCAN+rVV10 without spin–orbit coupling or phonons, as the bare bands' conductivity masses, averaged over each edge's carriers at 300 K", "program": "The DFT code and BoltzTraP2 26.3.1"}, "notes": ["A carrier's mass is the harmonic mean over directions.", "The distance to the next band is the least at one k-point, among the states within 0.1 eV of the edge.", "The moments are held in their order, which a real crystal may have lost at 300 K. Another order, even of nearly the same energy, can halve or double a heavy mass.", "Values are capped at 50 mₑ. A heavier mass is only rough, and the interpolation's noise can make it far too light.", "In reality an actinide's 5f bands are much changed by spin–orbit coupling and by correlation, which are left out, so the figures for any edge that is made of them are only a rough guide.", "The remaining notes are on the crystal's structure and ground state.", "A partly filled 5f shell has several states in r²SCAN, and a calculation can end in one that is up to 0.1 eV per atom above the lowest, with another gap and another ranking of the magnetic orders.", "The ground state's moments on neptunium are the spins alone, without the orbital moments that spin–orbit coupling brings. The real moments on neptunium, and their order, may be quite different, or they may vanish.", "r²SCAN puts the filled 5f levels of neptunium too high and the empty ones too low, so the real gap may be much wider than r²SCAN's.", "r²SCAN+rVV10 can choose the wrong magnetic order, or give one to a crystal that really has none."], "caution": "Some of these results are doubtful; see the notes after them.", "values": {"electron_mass_mₑ": "over 50", "electron_masses_by_direction_mₑ": {"along b": 40, "at 3° from a": 49, "at 3° from the normal to the ab plane": "over 50"}, "electron_density_of_states_mass_mₑ": 22, "effective_density_of_conduction_states_at_300_K_per_cm3": 2.6e+21, "distance_to_the_next_conduction_band_of_its_spin_eV": 0.0, "hole_mass_mₑ": 4.7, "hole_masses_by_direction_mₑ": {"along a": 3.1, "along b": 3.5, "normal to the ab plane": 36}, "hole_density_of_states_mass_mₑ": 6.4, "effective_density_of_valence_states_at_300_K_per_cm3": 4e+20, "distance_to_the_next_valence_band_of_its_spin_eV": 0.0}, "structure": {"cell": {"a": 7.301, "b": 12.658, "c": 8.729, "beta": 105.3}, "sites": [["Cs", "4g", 0, 0.1613, 0], ["Np", "4h", 0, 0.3336, 0.5], ["Sn", "2c", 0, 0, 0.5], ["Se", "4i", 0.2887, 0, 0.3154], ["Se", "8j", 0.2314, 0.173, 0.6838]], "relaxed_in": "r²SCAN+rVV10", "starting_structure": "a calculated one from the Alexandria database"}, "ground_state": {"method": "r²SCAN+rVV10", "program": "dft", "energy_above_hull_meV_per_atom": 37, "magnetic_order": "antiferromagnetic"}, "notes_on_the_results": {"notes": ["Electrons: 39.7 mₑ along b, 49.4 at 3° from a and 320 at 3° from the normal to the ab plane, with a harmonic mean of 62. Their density-of-states mass, with all bands and valleys, is 21.9 mₑ. At the edge's own wavevector, the next band of its spin lies 0.02 eV higher. Among the states within 0.1 eV of the edge, that vertical distance falls to zero.", "The gap of these bands, 0.70 eV, is well under HSE06's, 1.40, so their edges may be other states than the real ones, or have other shapes.", "The magnetic cell is twice as large as the crystal's primitive cell. That folds the bands, so the next band can be the same one, brought from another wavevector.", "The remaining notes are on the crystal's structure and ground state.", "Relaxing the crystal in its magnetic order failed or led to another order, so its structure is not its own minimum."], "on_the_method": {"known_error": "We have no test on magnets or on bands as narrow as its electrons' and holes', whose masses depend strongly on the functional, and whose real carriers often hop as small polarons."}}, "run_times": {"this_property": ["r²SCAN+rVV10 single point with band energies, 3 runs (22 atoms, 50 k-points, spin-polarised): from 3.9 min (bands at 27 k-points) to 8.9 min (bands at 2 k-points) on 16 vCPUs (Intel Xeon), summing to 18 min.", "r²SCAN+rVV10 single point with band energies, 4 runs (22 atoms, 50 k-points, spin-polarised): from 7.0 min (bands at 27 k-points) to 23 min (bands at 320 k-points) on 32 vCPUs (Intel Xeon), summing to 57 min.", "BoltzTraP2, band interpolation and Boltzmann transport (22 atoms, 20 bands, 185 irreducible k-points): 3 s on 4 vCPUs (AMD EPYC).", "Together these used 35 vCPU-hours."]}}